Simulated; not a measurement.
{"formula": "YCoGe", "space_group": "P4/nmm", "property": "relaxed structure and formation energy", "method": {"name": "r²SCAN", "program": "dft", "known_error": "On magnetic metals in our tests, it missed measured formation enthalpies by 0.08 eV per atom and volumes by 2% on average. Its competing phases and elements may have used any of our builds. Put on one zero, their energies agreed within 0.13 meV per atom in nine of ten, but about one magnetic run in fifty ended in another state."}, "notes": ["A learned potential took the relaxation's first steps, and DFT finished it. No distortion of lower symmetry was looked for, except any that an order of spins or orbitals brings, so the crystal may be unstable against one.", "The hull is built from a list of measured and predicted phases of these elements, in the same method. Most of those were relaxed by a learned potential and then loosely by DFT, which in a few left the potential's cell as it was.", "In our tests the cohesive energies of 22 transition metals missed by 0.4 eV per atom on average, and a compound carries its elements' errors in proportion.", "The states at the Fermi level are averaged over about 0.1 eV.", "The formation energy is relative to hcp Y (ferromagnetic in r²SCAN, unlike the real metal; the moments lower that metal by about 40 meV per Y atom), ferromagnetic fcc Co (lower in r²SCAN than its usual form) and diamond Ge.", "r²SCAN puts the magnetic metals Cr, Fe and Co too low in energy beside many of their compounds, so one that has been made can seem unstable, most of all where that element is among its competing phases. In our tests, the formation energies of CoSb, Co₂P, Zr₂Co, HfCo₂, FeGe, FeSi and Cr₃Si lay about 0.1 to 0.2 eV per atom above measured ones, but those of Pt's alloys with Cr or Fe (CrPt₃, FePt, FePt₃ and Fe₃Pt) lay about as far below.", "r²SCAN can give a metal moments that are too large, or that the real one lacks, and can choose the wrong order."], "caution": "Some of these results are doubtful; see the notes after them.", "structure": {"origin_choice": 2, "cell": {"a": 4.19, "c": 6.354}, "sites": [["Y", "2c", 0.25, 0.25, 0.3051], ["Co", "2a", 0.75, 0.25, 0], ["Ge", "2c", 0.25, 0.25, 0.7968]], "relaxed_in": "r²SCAN", "before_relaxation": {"source": "a calculated one from the Open Quantum Materials Database", "space_group": "P4/nmm", "origin_choice": 2, "cell": {"a": 4.073, "c": 6.635}, "sites": [["Y", "2c", 0.25, 0.25, 0.3143], ["Co", "2a", 0.75, 0.25, 0], ["Ge", "2c", 0.25, 0.25, 0.7981]]}}, "values": {"formation_energy_eV_per_atom": -0.651, "energy_above_hull_meV_per_atom": 7, "cohesive_energy_eV_per_atom": 4.89, "band_gap_eV": 0.0, "states_at_fermi_level_per_eV_per_atom": 0.32, "unenhanced_sommerfeld_coefficient_mJ_per_K2_per_mol_of_atoms": 0.76, "density_g_per_cm3": 6.56, "volume_Å3_per_atom": 18.59, "magnetic_order": "antiferromagnetic", "kind_of_order_is_decided_in_this_method": true, "net_moment_μB_per_formula_unit": 0.0, "dimensions_of_bonding": 3, "is_polar": false, "nearest_neighbours_Å": {"Co–Ge": 2.46, "Y–Co": 2.85}, "neighbours": {"Y": "4 Co at 2.85 Å and 5 Ge (4 at 3.03 and 1 at 3.12 Å) [1 more Ge at 3.23 Å]", "Co": "4 Ge at 2.46 Å, 4 Y at 2.85 Å and 4 Co at 2.96 Å", "Ge": "4 Co at 2.46 Å and 5 Y (4 at 3.03 and 1 at 3.12 Å) [1 more Y at 3.23 Å]"}, "shortest_distances_of_other_pairs_Å": {"Y–Y": 3.86, "Ge–Ge": 3.93}, "lowest_mixture_of_other_formulas": [{"formula": "Y4Ge3", "space_group": "I-43d", "share_of_atoms": 0.467, "formation_energy_eV_per_atom": -1.013, "structure_is_by_analogy": true}, {"formula": "YCo2Ge2", "space_group": "I4/mmm", "share_of_atoms": 0.333, "formation_energy_eV_per_atom": -0.557, "structure_is_from": "the Materials Project"}, {"formula": "Co", "share_of_atoms": 0.2}], "energy_above_that_mixture_meV_per_atom": 7}, "measured": ["Measured on CoGeY (Pnma): Sommerfeld coefficient 2.2 mJ/(K² mol of atoms) (below 10 K, from the specific heat, on a single crystal).", "Measured on CoGeY (Pnma): band gap 0 eV (a metal, no gap)."], "notes_on_the_results": {"notes": ["Another structure of this formula, one from the Materials Project in space group Pnma, lies 19 meV per atom above the crystal.", "The relaxed crystal is itself among the listed phases, one built by analogy with a form of CeCoGe.", "In its magnetic order, a distortion strains the crystal by up to 0.2% and shifts atoms by up to 0.04 Å, which is averaged out in the structure that is given."]}, "run_times": {"relaxation_and_ground_state": ["The learned potential PET-OMat, first guess at the structure, which DFT may not use (6 atoms): 7 s on 4 vCPUs (AMD EPYC).", "r²SCAN single point, 10 runs: from 9 s (6 atoms, 96 k-points, spin-polarised) to 36 s (6 atoms, 810 k-points, spin-polarised) on 4 vCPUs (AMD EPYC), summing to 3.5 min.", "r²SCAN single point, 12 runs (spin-polarised): from 10 s (12 atoms, 250 k-points, light settings) to 67 s (24 atoms, 256 k-points) on 16 vCPUs (AMD EPYC), summing to 5.8 min.", "r²SCAN relaxation, 7 runs (spin-polarised): from 10 s (6 atoms, 384 k-points, 2 steps) to 63 s (24 atoms, 120 k-points, 5 steps) on 16 vCPUs (AMD EPYC), summing to 3.5 min.", "r²SCAN single point with band energies (24 atoms, 256 k-points, bands at 97 k-points, spin-polarised): 97 s on 16 vCPUs (AMD EPYC).", "Together these used 3.2 vCPU-hours."]}}